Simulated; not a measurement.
{"formula": "MgCoF5", "space_group": "Immm", "property": "altermagnetism and spin splitting", "method": {"name": "r²SCAN+U (U = 2.3 eV on Co)", "program": "dft", "known_error": "Its classing of a given order agreed with a second analysis for all 137 antiferromagnets in our tests, so it is as sure as the calculated order and structure."}, "notes": ["The remaining notes are on the crystal's structure and ground state.", "In our tests on five chlorides and bromides, the gap in r²SCAN with a U was up to 1.5 eV too narrow. We have tested no fluoride, whose gap may be several eV too narrow.", "r²SCAN+U can choose the wrong magnetic order, or give one to a crystal that really has none."], "structure": {"cell": {"a": 3.701, "b": 6.299, "c": 7.527}, "sites": [["Mg", "2a", 0, 0, 0], ["Co", "2c", 0.5, 0.5, 0], ["F", "2d", 0.5, 0, 0.5], ["F", "4h", 0, 0.3092, 0.5], ["F", "4i", 0, 0, 0.2528]], "relaxed_in": "r²SCAN+U (U = 2.3 eV on Co)", "starting_structure": "a calculated one from the Alexandria database"}, "values": {"is_altermagnet": false, "largest_spin_moment_within_a_sphere_μB": 3.13}, "ground_state": {"method": "r²SCAN+U", "program": "dft", "energy_above_hull_meV_per_atom": 87, "magnetic_order": "antiferromagnetic"}, "notes_on_the_results": {"notes": ["In the calculated order, spins are opposed in all of the Co–Co pairs at 3.70 Å and in half at 5.24 Å. The real crystal's pattern can be another.", "It isn't an altermagnet, since a translation takes one spin's atoms to the other's, which makes the two spins' bands the same at every k-point. None of the orders that were searched is one.", "The remaining notes are on the crystal's structure and ground state.", "Another structure of this formula, one built by analogy with a form of ZnCoF₅, in space group P-1, lies 52 meV per atom below the crystal."]}}